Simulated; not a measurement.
{"formula": "CaLaFeO4", "space_group": "I4mm", "property": "phonon spectrum", "method": {"name": "harmonic phonons by finite displacements in r²SCAN+U", "program": "Our DFT code for the forces and phonopy 4.13 for the dynamical matrices, with our own scripts for the force constants, their interpolation and the sums", "known_error": "In our tests of r²SCAN, 11 of 136 crystals with a measured structure had an imaginary mode, and in 7 crystals whose lowest mode was at 20i to 73i cm⁻¹, VASP's lay within 9 cm⁻¹ of it. Those tests had phonopy's usual interpolation, and not this one, which hasn't been tested against measurement. It's least sure for the softest sound waves, which it can make too stiff or too soft, above all in layers, chains or molecules."}, "notes": ["The force constants are from frozen waves at 5 distinct wavevectors, on a superlattice that is at least 7 Å across.", "Its magnetic state has less symmetry than its space group, as has any distortion that comes with it, which can split modes, and where it makes two kinds of one named point, the softer is listed.", "The LO–TO splitting is from Born charges and ε∞ found by perturbation theory in our DFT code with PBEsol+U, on the crystal as relaxed in PBEsol+U, with a U of 3.5 eV on Fe, so the longitudinal modes and the highest frequency are less sure than the rest.", "The optical frequencies at Γ are without the shift of the longitudinal modes.", "The zone's boundary is listed only where a wave doubles the cell.", "A negative frequency is an imaginary one.", "Wavevectors q are in the reciprocal axes of the conventional cell.", "The remaining notes are on the crystal's structure and ground state.", "In our tests on oxides, the gap in r²SCAN with a U missed measured ones by 0.5 eV on average, and was about as often too wide as too narrow.", "r²SCAN+U can choose the wrong magnetic order, or give one to a crystal that really has none."], "caution": "Some of these results are doubtful; see the notes after them.", "values": {"has_imaginary_modes": true, "most_imaginary_frequency_cm-1": -124, "most_imaginary_at": "q = (1/2, 1/2, 0)", "highest_frequency_cm-1": 774, "optical_frequencies_at_gamma_cm-1": [69, 70, 95, 95, 202, 214, 214, 237, 242, 242, 251, 275, 303, 304, 460, 573, 670, 670], "highest_longitudinal_frequency_at_gamma_cm-1": 734, "frequencies_at_zone_boundary_cm-1": {"q = (1/2, 1/2, 0)": [-124, -43, 9, 66, 83, 130, 146, 188, 207, 215, 222, 282, 342, 366, 386, 398, 406, 460, 530, 559, 774], "q = (1/2, 0, 1/2)": [7, 76, 88, 109, 126, 151, 172, 210, 215, 222, 261, 266, 306, 326, 334, 373, 418, 456, 550, 662, 720], "q = (0, 0, 1)": [62, 62, 68, 68, 135, 135, 149, 167, 167, 178, 234, 242, 254, 254, 303, 303, 445, 479, 670, 670, 674]}, "dispersion_cm-1": {"(ζ, 0, 0)": {"ζ = 0": [0, 0, 0, 70, 82, 95, 182, 202, 214, 215, 237, 242, 251, 254, 275, 303, 427, 460, 573, 670, 734], "ζ = 1/4*": [63, 66, 86, 91, 120, 137, 141, 195, 220, 233, 242, 250, 273, 299, 312, 328, 428, 455, 557, 666, 729], "ζ = 1/2*": [36, 76, 77, 108, 125, 152, 179, 192, 222, 223, 261, 291, 297, 315, 326, 388, 408, 459, 549, 662, 720], "ζ = 2/3*": [-24, 76, 78, 102, 128, 155, 161, 200, 200, 225, 264, 274, 282, 298, 317, 374, 425, 444, 562, 664, 728], "ζ = 3/4*": [29, 75, 88, 93, 122, 146, 150, 187, 201, 219, 249, 262, 270, 286, 311, 353, 436, 442, 578, 666, 729], "ζ = 1": [62, 62, 68, 68, 135, 135, 149, 167, 167, 178, 234, 242, 254, 254, 303, 303, 445, 479, 670, 670, 674]}, "(ζ, ζ, 0)": {"ζ = 0": [0, 0, 0, 70, 82, 95, 182, 202, 214, 215, 237, 242, 251, 254, 275, 303, 427, 460, 573, 670, 734], "ζ = 1/8*": [56, 62, 72, 75, 98, 116, 168, 200, 201, 224, 232, 248, 277, 285, 293, 307, 434, 456, 563, 656, 743], "ζ = 1/4*": [65, 71, 84, 104, 118, 130, 158, 195, 199, 207, 239, 288, 300, 320, 330, 342, 425, 463, 544, 619, 758], "ζ = 3/8*": [-81, 24, 68, 96, 126, 128, 130, 182, 208, 210, 223, 291, 327, 359, 376, 379, 404, 466, 532, 578, 770], "ζ = 1/2": [-124, -43, 9, 66, 83, 130, 146, 188, 207, 215, 222, 282, 342, 366, 386, 398, 406, 460, 530, 559, 774]}, "(0, 0, ζ)": {"ζ = 0": [0, 0, 0, 69, 70, 95, 95, 203, 214, 214, 237, 242, 242, 275, 303, 304, 452, 463, 665, 670, 670], "ζ = 1/4*": [25, 25, 46, 70, 70, 98, 99, 202, 207, 207, 236, 245, 245, 271, 303, 304, 452, 465, 666, 670, 670], "ζ = 1/2*": [45, 45, 70, 70, 90, 109, 109, 193, 193, 197, 235, 250, 250, 260, 303, 303, 450, 470, 670, 670, 670], "ζ = 3/4*": [57, 57, 70, 70, 125, 125, 128, 177, 177, 188, 234, 248, 253, 253, 303, 303, 446, 477, 670, 670, 673], "ζ = 1": [62, 62, 68, 68, 135, 135, 149, 167, 167, 178, 234, 242, 254, 254, 303, 303, 445, 479, 670, 670, 674]}}, "density_of_states": {"bin_width_cm-1": 40, "percent_of_modes": [1, 7, 10, 11, 7, 11, 9, 6, 7, 5, 4, 5, 0, 3, 2, 2, 2, 0, 3, 1], "percent_imaginary": 2.7}, "mean_frequency_cm-1": null, "zero_point_energy_meV_per_atom": null, "vibrational_entropy_J_per_K_mol_atoms": null, "isochoric_heat_capacity_J_per_K_mol_atoms": null}, "structure": {"cell": {"a": 3.84, "c": 12.389}, "sites": [["Ca", "2a", 0, 0, 0], ["La", "2a", 0, 0, 0.2845], ["Fe", "2a", 0, 0, 0.6307], ["O", "2a", 0, 0, 0.4708], ["O", "2a", 0, 0, 0.8172], ["O", "4b", 0, 0.5, 0.144]], "relaxed_in": "r²SCAN+U (U = 2.5 eV on Fe)", "starting_structure": "a calculated one from the Alexandria database"}, "ground_state": {"method": "r²SCAN+U", "program": "our DFT code", "energy_above_hull_meV_per_atom": 61, "magnetic_order": "antiferromagnetic"}, "notes_on_the_results": {"notes": ["For the interpolation, each force constant, apart from the dipoles' part, which is summed by Ewald's method, is shared among its pair's periodic images, with weights that fall as the seventh power of their distance, and the shares are then adjusted to meet Born and Huang's conditions of rotational invariance and zero stress. That leaves the modes at the superlattice's own wavevectors as they were calculated.", "There are imaginary modes at 2 of the 5 wavevectors that were calculated. The lowest calculated mode is 124i cm⁻¹ at q = (1/2, 1/2, 0). It has 83% of its kinetic energy on O and 11% on Ca, and moves the atoms mostly perpendicular to c. O moves furthest. So the crystal would distort at 0 K, unless zero-point motion prevents it. Heat can make such a structure stable, which harmonic phonons can't show.", "The sums over the modes don't count as values, since they need every mode to be real. With every imaginary mode, which is 2.7% of all, taken as a real one of the same size, the sums over the zone give a mean frequency of 283 cm⁻¹, a zero-point energy of 52.7 meV per atom, and at 298 K an entropy of 25.7 and a heat capacity of 20.7 J/(K·mol of atoms). The lowest gap in the spectrum runs from 479 to 529 cm⁻¹.", "The forces are those of its calculated antiferromagnetic order at 0 K.", "The dispersion's lines are in the reciprocal axes of the conventional cell, and run from Γ up to the wave that doubles the primitive cell. A point with * is interpolated, which is least sure for the lowest branches, and can make a real mode imaginary, or an imaginary one real. At ζ = 0 the longitudinal modes have their shift for that direction. On a superlattice under 10 Å across, a low mode with * can be off by half or more, as one was in our test of HfVGe. The moments make some equivalent directions unlike. Each line is only one of those, and its indices don't say which."]}, "run_times": {"this_property": ["Our DFT code, r²SCAN+U single point, 57 runs (spin-polarised): from 11 s (14 atoms, 128 k-points) to 33 s (28 atoms, 64 k-points) on 16 vCPUs (AMD EPYC), summing to 24 min.", "Our DFT code, PBEsol+U single point, 2 runs (14 atoms, spin-polarised): 13 s (75 k-points) and 22 s (200 k-points) on 4 vCPUs (AMD EPYC).", "Our DFT code, PBEsol+U relaxation (14 atoms, 75 k-points, spin-polarised, 6 steps): 11 s on 16 vCPUs (AMD EPYC).", "Our DFT code, PBEsol+U single point with band energies (14 atoms, 200 k-points, bands at 64 k-points, spin-polarised): 9 s on 16 vCPUs (AMD EPYC).", "Our DFT code, PBEsol+U single point with band energies (14 atoms, 200 k-points, bands at 26 k-points, spin-polarised): 33 s on 4 vCPUs (AMD EPYC).", "Our DFT code, PBEsol+U DFPT permittivity and Born charges with their ground state (14 atoms, 96 k-points, further k-points of its own for the field's response, spin-polarised): 30 s on 16 vCPUs (AMD EPYC).", "phonopy, phonon spectrum and thermal properties from given force constants (7 atoms): 2 s on 4 vCPUs (AMD EPYC).", "phonopy, phonon spectrum and thermal properties from given force constants (7 atoms): 14 s on 1 vCPU (Intel Xeon).", "phonopy, phonon density of states from given force constants (7 atoms): 6 s on 1 vCPU (Intel Xeon).", "phonopy, phonon dispersion from given force constants (7 atoms): 1 s on 1 vCPU (Intel Xeon).", "Together these used 6.6 vCPU-hours."]}}